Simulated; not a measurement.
{"formula": "Sr18Ni13O42", "space_group": "P1", "property": "band gap", "method": {"name": "HSE06, without phonons or spin–orbit coupling", "program": "dft", "known_error": "In our tests on 44 magnetic insulators of 3d metals, HSE06 missed the measured gap, mostly an edge of absorption, by 0.7 eV on average, and was usually too wide."}, "notes": ["The least direct gap is taken within one spin.", "HSE06's band edges were sought on its k-mesh, at points where the ground state's bands lie at or near their edges, and where its own levels pointed to a narrower gap. So a place that symmetry doesn't fix is usually taken from those bands, and is only rough.", "Coordinates of k are in the reciprocal axes of the conventional cell.", "The remaining notes are on the crystal's structure and ground state.", "r²SCAN+U can choose the wrong magnetic order, or give one to a crystal that really has none.", "With a U, an order of the d orbitals can distort a crystal far more than it really does."], "caution": "The crystal's structure or ground state is in some doubt; see the notes after the results.", "structure": {"cell": {"a": 9.461, "b": 9.463, "c": 13.138, "alpha": 68.89, "beta": 68.9, "gamma": 60.01}, "sites": [["Sr", "1a", 0, 0, 0], ["Sr", "1a", 0.0065, 0.7408, 0.8348], ["Sr", "1a", 0.0895, 0.1124, 0.6712], ["Sr", "1a", 0.1493, 0.8656, 0.5018], ["Sr", "1a", 0.2355, 0.228, 0.3287], ["Sr", "1a", 0.275, 0.947, 0.1617], ["Sr", "1a", 0.3066, 0.357, 0.0008], ["Sr", "1a", 0.3842, 0.0819, 0.8355], ["Sr", "1a", 0.4349, 0.4469, 0.6728], ["Sr", "1a", 0.5091, 0.1488, 0.5008], ["Sr", "1a", 0.5175, 0.5923, 0.3271], ["Sr", "1a", 0.5893, 0.2813, 0.1624], ["Sr", "1a", 0.643, 0.6634, 0.0009], ["Sr", "1a", 0.7248, 0.3627, 0.836], ["Sr", "1a", 0.7545, 0.7916, 0.6721], ["Sr", "1a", 0.7929, 0.5068, 0.502], ["Sr", "1a", 0.8712, 0.8739, 0.3285], ["Sr", "1a", 0.9236, 0.6343, 0.1603], ["Ni", "1a", 0.0116, 0.3676, 0.9168], ["Ni", "1a", 0.0797, 0.4373, 0.7109], ["Ni", "1a", 0.1576, 0.5117, 0.4932], ["Ni", "1a", 0.2256, 0.5822, 0.2746], ["Ni", "1a", 0.2939, 0.6522, 0.0661], ["Ni", "1a", 0.3715, 0.7282, 0.8386], ["Ni", "1a", 0.4427, 0.7988, 0.6244], ["Ni", "1a", 0.5106, 0.866, 0.4211], ["Ni", "1a", 0.5783, 0.9353, 0.2158], ["Ni", "1a", 0.728, 0.0854, 0.766], ["Ni", "1a", 0.7985, 0.1551, 0.5568], ["Ni", "1a", 0.8715, 0.2334, 0.3391], ["Ni", "1a", 0.942, 0.2998, 0.1226], ["O", "1a", 0.042, 0.5455, 0.3732], ["O", "1a", 0.0426, 0.2982, 0.2186], ["O", "1a", 0.0652, 0.2401, 0.8177], ["O", "1a", 0.0852, 0.632, 0.6166], ["O", "1a", 0.1116, 0.7683, 0.171], ["O", "1a", 0.1405, 0.1933, 0.0159], ["O", "1a", 0.1582, 0.6909, 0.9763], ["O", "1a", 0.1848, 0.4215, 0.818], ["O", "1a", 0.19, 0.7053, 0.3723], ["O", "1a", 0.2556, 0.4701, 0.1709], ["O", "1a", 0.2572, 0.7692, 0.7156], ["O", "1a", 0.2723, 0.3328, 0.614], ["O", "1a", 0.3299, 0.9924, 0.5186], ["O", "1a", 0.3334, 0.8381, 0.9751], ["O", "1a", 0.3512, 0.396, 0.3699], ["O", "1a", 0.3808, 0.9089, 0.3268], ["O", "1a", 0.41, 0.6148, 0.1703], ["O", "1a", 0.4129, 0.9235, 0.7152], ["O", "1a", 0.4386, 0.1289, 0.1409], ["O", "1a", 0.4678, 0.6851, 0.5188], ["O", "1a", 0.4802, 0.517, 0.9758], ["O", "1a", 0.5356, 0.2335, 0.8456], ["O", "1a", 0.5531, 0.0472, 0.3267], ["O", "1a", 0.5668, 0.6134, 0.7157], ["O", "1a", 0.599, 0.7968, 0.1401], ["O", "1a", 0.6126, 0.1229, 0.6583], ["O", "1a", 0.6369, 0.8237, 0.5185], ["O", "1a", 0.6751, 0.3395, 0.4583], ["O", "1a", 0.692, 0.7367, 0.3265], ["O", "1a", 0.693, 0.8927, 0.8452], ["O", "1a", 0.746, 0.4012, 0.2162], ["O", "1a", 0.7647, 0.2716, 0.6588], ["O", "1a", 0.7716, 0.9567, 0.1401], ["O", "1a", 0.8356, 0.031, 0.4593], ["O", "1a", 0.8374, 0.3139, 0.0156], ["O", "1a", 0.8766, 0.05, 0.8451], ["O", "1a", 0.8836, 0.5407, 0.8181], ["O", "1a", 0.9134, 0.9705, 0.6588], ["O", "1a", 0.9397, 0.1061, 0.2193], ["O", "1a", 0.9577, 0.4969, 0.0157], ["O", "1a", 0.9758, 0.4449, 0.6148], ["O", "1a", 0.9852, 0.1902, 0.4615]], "relaxed_in": "r²SCAN+U (U = 2.4 eV on Ni)", "starting_structure": "a calculated one from the Materials Project"}, "values": {"band_gap_eV": 2.27, "gap_type": "between opposite spins", "valence_top_at": "near k = (−0.25, 0.25, 0.5)", "conduction_bottom_at": "zone-boundary point k = (0.5, 0.5, 0)", "least_direct_gap_eV": 2.3, "least_direct_gap_at": "Γ", "sizes_of_the_largest_moments_within_atomic_spheres_μB": {"Ni": 2.02, "O": 0.2}}, "ground_state": {"method": "r²SCAN+U", "program": "dft", "energy_above_hull_meV_per_atom": 22, "band_gap_eV": 1.05, "magnetic_order": "ferrimagnetic", "kind_of_order_is_decided_in_this_method": false}, "notes_on_the_results": {"notes": ["The valence top is in the majority spin, and the conduction bottom in the other.", "The remaining notes are on the crystal's structure and ground state.", "The crystal's relaxation began in space group R3 with 73 atoms in the primitive cell, and didn't keep that symmetry.", "Started from a learned potential's guess instead, DFT relaxes the crystal into another form, with space group R3 and 12.75 Å³ per atom, which is 3 meV per atom lower.", "The magnetic order is undecided, since the lowest states are too close to rank with confidence."]}, "run_times": {"this_property": ["HSE06 single point with band energies (73 atoms, 4 k-points, bands at 6 k-points, spin-polarised): 4.5 min on 32 vCPUs (AMD EPYC)."]}}